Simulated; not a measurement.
{"formula": "EuGa2Sb2O7", "space_group": "R32", "property": "electric field gradients and quadrupole couplings", "method": {"name": "r²SCAN", "program": "dft", "known_error": "In our tests on 74 crystals, none a known magnet or with a U, 83 quadrupole couplings lay typically 10% from the measured ones, but small ones can be far off, and in four salts with nearly degenerate d orbitals Fe's Mössbauer splittings were mostly 1.6 to 3 times too large."}, "notes": ["The gradients are for atoms at rest. Vzz is the tensor's principal value of largest size. A coupling is the size of eQVzz/h, for the isotope's tabulated quadrupole moment Q (Stone, IAEA, INDC(NDS)-0833, 2021). A site's number counts its element's sites in the structure's order.", "Spin–orbit coupling is left out, which can move the gradients at and beside Eu and Sb. In our tests it moved some heavy elements' by next to nothing, and Bi's in Bi₂Se₃ by over half.", "We haven't compared a gradient at Eu with measurement, so the known error doesn't cover it.", "The gradients are those of the magnetic state, whose order, uneven filling of the orbitals or slight distortion can give a site a gradient or an asymmetry that the structure's symmetry forbids. Where it makes a site's atoms differ, the largest is given. An NQR line leaves out the hyperfine field of that order, which would split it.", "The remaining notes are on the crystal's structure and ground state.", "r²SCAN can make the volume of a compound of divalent Eu 5% too small.", "r²SCAN puts europium's filled 4f states too high, so the real gap may be much wider than r²SCAN's.", "r²SCAN can choose the wrong magnetic order, or give one to a crystal that really has none."], "caution": "Some of these results are doubtful; see the notes after them.", "structure": {"cell": {"a": 5.402, "c": 23.702}, "sites": [["Eu", "3a", 0, 0, 0], ["Ga", "6c", 0, 0, 0.4242], ["Sb", "6c", 0, 0, 0.2227], ["O", "3b", 0, 0, 0.5], ["O", "18f", 0.0108, 0.3797, 0.9348]], "relaxed_in": "r²SCAN", "starting_structure": "a calculated one from the Alexandria database"}, "values": {"sites": {"Eu": {"Vzz_1e21_V_per_m2": -8.69, "asymmetry": 0.0, "isotope": "151Eu", "quadrupole_coupling_size_MHz": 190, "highest_NQR_line_MHz": 56.9}, "Ga": {"Vzz_1e21_V_per_m2": -0.65, "asymmetry": 0.0, "isotope": "69Ga", "quadrupole_coupling_size_MHz": 2.71, "highest_NQR_line_MHz": 1.35}, "Sb": {"Vzz_1e21_V_per_m2": -33.0, "asymmetry": 0.0, "Vzz_axis": "along c", "isotope": "121Sb", "quadrupole_coupling_size_MHz": 433, "highest_NQR_line_MHz": 130}, "O1": {"Vzz_1e21_V_per_m2": 10.1, "asymmetry": 0.0, "isotope": "17O", "quadrupole_coupling_size_MHz": 6.26, "highest_NQR_line_MHz": 1.88}, "O2": {"Vzz_1e21_V_per_m2": -7.48, "asymmetry": 0.85, "isotope": "17O", "quadrupole_coupling_size_MHz": 4.63, "highest_NQR_line_MHz": 1.25}}}, "ground_state": {"method": "r²SCAN", "program": "dft", "energy_above_hull_meV_per_atom": 77, "magnetic_order": "ferromagnetic", "kind_of_order_is_decided_in_this_method": false}, "notes_on_the_results": {"notes": ["By Löwdin's projections, Sb's p orbital along the axis of Vzz holds 0.87 electrons, and the two across it 0.53 each on average. These counts move charge from anions to cations, so they compare only between sites with like neighbours, and to about 0.03 electron. In our tests such counts followed large changes of a gradient, but not always those of about 10%.", "Where the asymmetry is near 1, Vzz's sign and axis say little.", "The remaining notes are on the crystal's structure and ground state.", "Going by its formulas, the lowest mixture of competing phases holds more trivalent Eu than the crystal does. r²SCAN binds that ion too weakly, and so puts the crystal too low against that mixture.", "The magnetic order is undecided, since the lowest states are too close to rank with confidence."]}, "run_times": {"this_property": ["r²SCAN single point with electric field gradients (12 atoms, 196 k-points, spin-polarised): 2.6 min on 4 vCPUs (Intel Xeon).", "r²SCAN single point (12 atoms, 196 k-points, spin-polarised): 2.7 min on 4 vCPUs (Intel Xeon).", "Together these used 21 vCPU-minutes."]}}